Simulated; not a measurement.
{"formula": "La6InGa5", "space_group": "Immm", "property": "electric field gradients and quadrupole couplings", "method": {"name": "r²SCAN", "program": "dft", "known_error": "In our tests on 74 crystals, 83 quadrupole couplings of various elements lay typically 10% from the measured ones, and within 25% four times in five, though small ones can be far off."}, "notes": ["The gradients are for atoms at rest. Vzz is the tensor's principal value of largest size. A coupling is the size of eQVzz/h, for the isotope's tabulated quadrupole moment Q (Stone, IAEA, INDC(NDS)-0833, 2021). A site's number counts its element's sites in the structure's order.", "Spin–orbit coupling is left out, which can move the gradients at and beside In. In our tests it moved some heavy elements' by next to nothing, and Bi's in Bi₂Se₃ by over half."], "caution": "Some of these results are doubtful; see the notes after them.", "structure": {"cell": {"a": 5.387, "b": 7.594, "c": 16.162}, "sites": [["La", "4g", 0, 0.2603, 0], ["La", "8l", 0, 0.2451, 0.3293], ["In", "2b", 0, 0.5, 0.5], ["Ga", "2c", 0.5, 0.5, 0], ["Ga", "4i", 0, 0, 0.1606], ["Ga", "4j", 0.5, 0, 0.3322]], "relaxed_in": "r²SCAN", "starting_structure": "a calculated one from the Alexandria database"}, "values": {"sites": {"La1": {"Vzz_1e21_V_per_m2": -0.44, "asymmetry": 0.84, "isotope": "139La", "quadrupole_coupling_size_MHz": 2.18, "highest_NQR_line_MHz": 0.432}, "La2": {"Vzz_1e21_V_per_m2": 0.5, "asymmetry": 0.1, "isotope": "139La", "quadrupole_coupling_size_MHz": 2.47, "highest_NQR_line_MHz": 0.53}, "In": {"Vzz_1e21_V_per_m2": 1.34, "asymmetry": 0.83, "isotope": "115In", "quadrupole_coupling_size_MHz": 25.0, "highest_NQR_line_MHz": 3.92}, "Ga1": {"Vzz_1e21_V_per_m2": -1.17, "asymmetry": 0.27, "Vzz_axis": "along a", "isotope": "69Ga", "quadrupole_coupling_size_MHz": 4.84, "highest_NQR_line_MHz": 2.45}, "Ga2": {"Vzz_1e21_V_per_m2": 0.47, "asymmetry": 0.98, "isotope": "69Ga", "quadrupole_coupling_size_MHz": 1.93, "highest_NQR_line_MHz": 1.11}, "Ga3": {"Vzz_1e21_V_per_m2": 0.5, "asymmetry": 0.69, "Vzz_axis": "along b", "isotope": "69Ga", "quadrupole_coupling_size_MHz": 2.09, "highest_NQR_line_MHz": 1.12}}}, "ground_state": {"method": "r²SCAN", "program": "dft", "energy_above_hull_meV_per_atom": 68, "magnetic_order": "none"}, "notes_on_the_results": {"notes": ["At Ga1, a coarser mesh of k-points changes the gradient by 5%.", "At Ga2, a coarser mesh of k-points changes the gradient by 8%.", "At Ga3, a coarser mesh of k-points changes the gradient by 13%.", "By Löwdin's projections, Ga1's p orbital along the axis of Vzz holds 0.72 electrons, and the two across it 0.71 each on average; Ga2's p orbital along the axis of Vzz holds 0.71 electrons, and the two across it 0.71 each on average; Ga3's p orbital along the axis of Vzz holds 0.71 electrons, and the two across it 0.72 each on average. These counts move charge from anions to cations, so they compare only between sites with like neighbours, and to about 0.03 electron. In our tests an imbalance of under 0.2 electron followed the gradient poorly.", "At La1, La2 and In, a coarser mesh of k-points may change the gradient by up to a quarter, or by 0.04 × 10²¹ V/m² where it is small.", "Where the asymmetry is near 1, Vzz's sign and axis say little."]}, "run_times": {"this_property": ["r²SCAN single point with electric field gradients (12 atoms, 560 k-points): 24 s on 16 vCPUs (AMD EPYC).", "r²SCAN single point with electric field gradients (12 atoms, 243 k-points): 35 s on 4 vCPUs (AMD EPYC).", "r²SCAN single point (12 atoms, 243 k-points): 57 s on 4 vCPUs (AMD EPYC).", "Together these used 13 vCPU-minutes."]}}